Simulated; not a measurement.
{"title": "First ligand exchange, on α-cristobalite SiO₂(101) with 4.9 single silanols per nm²: SiCl₄ binds at O–H and loses Cl as HCl, helped by one MeNH₂ from the gas, which leaves bound to the hydrogen halide", "sort": "first ligand exchange", "process": "Steps of this sort occur in a precursor's half-cycle of atomic layer deposition. These molecules and this surface are one of many combinations that were calculated for comparison, and need not be a working process.", "equation": "O–H* + SiCl₄ + MeNH₂ → O–SiCl₃* + MeNH₂·HCl", "notation": "A star marks what is bound to the surface. Energies from the gas include the helping molecule's own adsorption.", "surface": "α-cristobalite SiO₂(101) with 4.9 single silanols per nm²", "molecules": ["SiCl₄, silicon tetrachloride", "MeNH₂, methylamine"], "series": [{"series": "on α-cristobalite SiO₂(101) with 4.9 single silanols per nm²: MCl₄ binds at O–H and loses Cl as HCl, helped by one MeNH₂ from the gas, which leaves bound to the hydrogen halide", "what_changes": "the central atom M", "here": "Si"}, {"series": "on α-cristobalite SiO₂(101) with 4.9 single silanols per nm²: SiL₄ binds at O–H and loses L as HL, helped by one MeNH₂ from the gas, which leaves bound to the hydrogen halide", "what_changes": "the ligand L", "here": "Cl"}, {"series": "on α-cristobalite SiO₂(101) with 4.9 single silanols per nm²: a precursor of Si binds at O–H and loses Cl as HCl, helped by one MeNH₂ from the gas, which leaves bound to the hydrogen halide", "what_changes": "the rest of the precursor", "here": "SiCl₄"}, {"series": "on α-cristobalite SiO₂(101) with 4.9 single silanols per nm²: SiCl₄ binds at O–H and loses Cl as HCl, with or without a helper, whose own adsorption counts in energies from the gas", "what_changes": "the helping molecule", "here": "one MeNH₂ from the gas, which leaves bound to the hydrogen halide"}], "method": {"slab": "The slab was cut from the bulk crystal, with two sheets of tetrahedra. Its lowest layers are held at the bulk's places, and their cut bonds are capped with H. Its top was annealed with the learned potential PET-MAD-S 1.6, and r²SCAN+rVV10 then chose among several forms. The cell has r²SCAN+rVV10's own lattice constants. For this record DFT relaxed all but the 40 held atoms of the slab's 112 (Si₃₂H₁₆O₆₄), in a periodic cell of 12.86 by 12.86 Å at 99° (1.63 nm²) that is 25 Å high. Any DFT that went into making the slab beforehand, as for its lattice constants, was done in our DFT code, another plane-wave PAW code.", "dft": "Plane-wave PAW DFT in VASP 6.6.1, with a cutoff of 500 eV, the Γ point alone, Gaussian smearing of 0.01 eV and a dipole correction. Each gas is one molecule in a box, at the same cutoff. The PAW datasets are VASP's C_GW_new, Cl_h, H_GW, N_GW_new, O_GW_new and Si, whose projectors are applied in real space on slabs. Structures were converged on r²SCAN+rVV10's own forces, to 0.03 eV/Å unless a doubt says otherwise, by our optimiser, in which a learned potential only chooses the next point. Each energy is then a single point from a fresh start, with its total moment held at a whole number. Where a closed shell on a slab had orbitals that polarise easily, or a narrow gap, a start with opposed moments was tried too, and a triplet if that won, if the gap was narrow or, in r²SCAN+rVV10, if one atom had filled and empty levels close together. A molecule with a small gap was tried at other total moments. Other methods began from r²SCAN+rVV10's moments, and on a slab kept an open shell's total. The lowest state is given, and that search can miss a lower one. The values in HSE06-D3(BJ), rev-vdW-DF2 and RPBE are such single points on r²SCAN+rVV10's structures, and not those methods' own minima or saddles. RPBE has no dispersion term, so can put a state that dispersion binds, as it does a large adsorbed molecule, far too high. Short launches in RPBE start each run, seed its spins, and print the charges of r²SCAN+rVV10's orbitals, which they then hold still. Their energies and forces, of which VASP can warn, aren't used.", "search": "Paths were searched with the potential PET-MAD (PET-MAD-S 1.6, learned from r²SCAN without spin), with D3(BJ) added. From 4 choices of reacting atoms it relaxed 224 poses with the bonds half made, tried to climb from 32 of them to saddles, and drove the bonds from 20 other starts, and found 34 paths, repeats included. A second learned potential made 171 further searches for saddles and relaxed 200 poses of the adsorbed gas. 10 of the lowest paths were then tried in DFT. The record gives one that runs downhill from the gas if there is one, and otherwise the lowest, preferring those without side reactions. Each saddle has a negative curvature in DFT, and was followed down on both sides. A lower path, or another reaction altogether, may exist. Any barrier between the gas and the path's start wasn't searched for in DFT.", "clusters": "A value “on a cluster” is the slab's in HSE06-D3(BJ), plus the named method's less HSE06-D3(BJ)'s on CH9Cl4NOSi2, which is cut from each structure around the reacting atoms, with H on its 3 cut bonds. A gas is its own cluster. Those runs are PySCF's, all-electron and scalar-relativistic (X2C), with density fitting and no counterpoise correction. The functionals are in x2c-TZVPPall with added diffuse functions, and the VV10 and rVV10 terms are evaluated on densities that were converged without them. CCSD(T) is on restricted Hartree–Fock orbitals in x2c-TZVPPall, with a frozen core, and without the empty natural orbitals that MP2 and HSE06 hardly fill. MP2 adds those orbitals and the step to x2c-QZVPPall with diffuse functions, without extrapolating. Whatever the cluster leaves out, such as most of a molecule's binding by dispersion, stays the hybrid's. As a test of the cut, the change from r²SCAN+rVV10 to HSE06-D3(BJ) in the barrier differs by 0.08 eV between cluster and slab, or 16% of that value. In six other cases, ωB97M-V's values on a cluster lay a mean 0.07 eV (6%) from its values on the whole slab in our DFT code, mostly binding more, and 0.19 eV (25%) for one adsorption.", "zero_point_terms": "They are harmonic, from the vibrations of 15 atoms at and around the reacting bonds, with all the others held. Each is for r²SCAN+rVV10's own states, and needn't suit a method whose value is between others. DFT's are from central differences of 0.03 Å, which soften the turning of an X–H, so that a free H₂'s or HF's reads up to about 200i cm⁻¹. "}, "known_errors": ["This sort of step missed our check against measurements. Against 4 measured apparent activation energies, of silanes with silica's OH and of water with Al–CH₃, with zero-point terms added, r²SCAN+rVV10 was off by 0.27 eV on average (31% of their mean size), and too low in 2. On the same structures the error was 0.26 eV (30%) in HSE06-D3(BJ), 0.28 eV (33%) in rev-vdW-DF2, 0.48 eV (56%) in RPBE. Of 5 differences over 0.3 eV between those cases, r²SCAN+rVV10 had the right sign in 3, and was off by 0.45 eV (55%) on average. One reference was measured in supercritical CO₂, and one is our slope through two measured rates. No barrier of a metal precursor, or on a nitride, was checked. As a rough test of energies, one molecule's ligand exchanges in r²SCAN+rVV10 released this share of a whole cycle's measured heat, which includes the film's condensation: 72% for Al₂O₃. These checks, and any counts of repeated searches, are from calculations in our DFT code, another code. On our DFT code's structures for 81 cases, VASP's barriers and energies differed from that code's by a mean 0.016 eV in r²SCAN+rVV10 (1.4% of their mean size), by 0.009 eV or less in HSE06-D3(BJ) and RPBE (under 1%), and by 0.031 eV in rev-vdW-DF2 (3%). In the 38 quickest of 64 cases that were repeated whole, r²SCAN+rVV10's values differed by a median 0.013 eV (1%). But three of those searches ended with another path or site, and had values up to fourfold, or 1.5 eV, apart.", "In 97 random steps of this kind, searched with one potential, a second search with twice the tries found a path more than 0.1 eV lower, or one with no barrier, in 16, where barriers averaged 0.9 eV. Three slower ones hadn't ended, and neither search can find a mechanism that wasn't among its routes.", "In our DFT code, a finer k-mesh moved barriers and reaction energies by under 0.01 eV on average (under 1%), and by 0.17 eV at most.", "Energies are electronic ones, extrapolated to no smearing, with no zero-point, thermal or entropy terms and no spin–orbit coupling. They hold for this slab and coverage, and the slab's size wasn't varied for this case."], "reacting_bonds": {"site_and_mechanism": "at an OH bonded to one Si, with that group's own hydrogen, with MeNH₂ taking the proton", "bonds_to_form": ["Si113–O105"], "bonds_to_break": ["O105–H109", "Si113–Cl115"], "pairs_that_the_search_drew_together": ["H109–N119", "H109–Cl115"]}, "outcome": "Two saddles were found on the path. The path's largest rise is from the path's end to the products apart.", "values": [{"quantity": "barrier", "definition": "The energy of saddle 1 less that of the adsorbed complex. It's the path's largest rise from a minimum to a later saddle. The path itself starts 0.23 eV above the latter, and no barrier between those two was calculated.", "eV": {"r²SCAN+rVV10": 0.47, "CCSD(T) on a cluster": 0.59, "HSE06-D3(BJ)": 0.48, "rev-vdW-DF2": 0.43, "RPBE": 0.62, "ωB97M-V on a cluster": 0.51}, "agreement": "The slab's 3 methods with dispersion span 0.05 eV, or 11% of r²SCAN+rVV10's value.", "zero_point_term_to_add_eV": {"r²SCAN+rVV10": 0.0}}, {"quantity": "saddle's energy from the gas", "definition": "The energy of saddle 1 less that of the reactants apart. It's negative where the saddle lies below the gas's level.", "eV": {"r²SCAN+rVV10": -0.9, "CCSD(T) on a cluster": -0.79, "HSE06-D3(BJ)": -0.92, "rev-vdW-DF2": -0.87, "RPBE": 0.48, "ωB97M-V on a cluster": -0.87}, "agreement": "The slab's 3 methods with dispersion agree on the sign, and span 0.05 eV, or 6% of r²SCAN+rVV10's value. RPBE, without dispersion, has the opposite sign to r²SCAN+rVV10.", "zero_point_term_to_add_eV": {"r²SCAN+rVV10": 0.1}}, {"quantity": "reverse barrier", "definition": "The energy of saddle 1 less that of the path's end. It's the largest such rise on the way back from the path's end.", "eV": {"r²SCAN+rVV10": 1.62, "CCSD(T) on a cluster": 1.76, "HSE06-D3(BJ)": 1.66, "rev-vdW-DF2": 1.46, "RPBE": 1.49, "ωB97M-V on a cluster": 1.73}, "agreement": "The slab's 3 methods with dispersion span 0.20 eV, or 12% of r²SCAN+rVV10's value.", "zero_point_term_to_add_eV": {"r²SCAN+rVV10": -0.08}}, {"quantity": "largest rise", "definition": "Each method's own largest rise from one state to a later one, between the reactants and the products, among the states that it calculated. In r²SCAN+rVV10 it's from the path's end to the products apart.", "eV": {"r²SCAN+rVV10": 1.58, "CCSD(T) on a cluster": 1.63, "HSE06-D3(BJ)": 1.57, "rev-vdW-DF2": 1.51, "RPBE": 0.62, "ωB97M-V on a cluster": 1.69}, "agreement": "The slab's 3 methods with dispersion span 0.07 eV, or 4% of r²SCAN+rVV10's value.", "zero_point_term_to_add_eV": {"r²SCAN+rVV10": -0.2}}, {"quantity": "adsorption energy", "definition": "The energy of the adsorbed complex less that of the reactants apart. It's negative where the gas binds, before it reacts. Only places near the reacting sites were searched.", "eV": {"r²SCAN+rVV10": -1.37, "CCSD(T) on a cluster": -1.38, "HSE06-D3(BJ)": -1.39, "rev-vdW-DF2": -1.3, "RPBE": -0.14, "ωB97M-V on a cluster": -1.38}, "agreement": "The slab's 3 methods with dispersion agree on the sign, and span 0.09 eV, or 7% of r²SCAN+rVV10's value. RPBE, without dispersion, has the same sign as r²SCAN+rVV10.", "zero_point_term_to_add_eV": {"r²SCAN+rVV10": 0.1}}, {"quantity": "reaction energy", "definition": "The energy of the products apart less that of the reactants apart. It's negative where the step releases energy. The surface after was relaxed from this path's end, and may not be in its lowest form.", "eV": {"r²SCAN+rVV10": -0.93, "CCSD(T) on a cluster": -0.92, "HSE06-D3(BJ)": -1.0, "rev-vdW-DF2": -0.82, "RPBE": -0.49, "ωB97M-V on a cluster": -0.91}, "agreement": "The slab's 3 methods with dispersion agree on the sign, and span 0.18 eV, or 19% of r²SCAN+rVV10's value. RPBE, without dispersion, has the same sign as r²SCAN+rVV10.", "zero_point_term_to_add_eV": {"r²SCAN+rVV10": -0.02}}, {"quantity": "reaction energy to the lowest product found", "definition": "The same equation's energy, to the lowest product of a separate search over sites and conformers, which a learned potential proposed and DFT relaxed. No path to that product was calculated. This case's series take this value. Its route or site, before it relaxed: at an OH bonded to one Si, with that group's own hydrogen, with MeNH₂ taking the proton. In it O98 is bonded to Si113 and Si74; Si113 is bonded to O98, Cl117, Cl116 and Cl115. It's the lower of the two in r²SCAN+rVV10, but in RPBE the product of the plain reaction energy lies lower.", "eV": {"r²SCAN+rVV10": -1.14, "HSE06-D3(BJ)": -1.18, "rev-vdW-DF2": -1.04, "RPBE": -0.45}, "agreement": "The slab's 3 methods with dispersion agree on the sign, and span 0.14 eV, or 12% of r²SCAN+rVV10's value. RPBE, without dispersion, has the same sign as r²SCAN+rVV10."}, {"quantity": "reaction energy before anything leaves", "definition": "The energy of the path's end less that of the reactants apart.", "eV": {"r²SCAN+rVV10": -2.52, "CCSD(T) on a cluster": -2.55, "HSE06-D3(BJ)": -2.57, "rev-vdW-DF2": -2.33, "RPBE": -1.01, "ωB97M-V on a cluster": -2.6}, "agreement": "The slab's 3 methods with dispersion agree on the sign, and span 0.24 eV, or 10% of r²SCAN+rVV10's value. RPBE, without dispersion, has the same sign as r²SCAN+rVV10.", "zero_point_term_to_add_eV": {"r²SCAN+rVV10": 0.18}}, {"quantity": "desorption energy of what leaves", "definition": "The energy of the products apart less that of the path's end. It includes the surface's relaxation afterwards, and no barrier to it was searched for.", "eV": {"r²SCAN+rVV10": 1.58, "CCSD(T) on a cluster": 1.63, "HSE06-D3(BJ)": 1.57, "rev-vdW-DF2": 1.51, "RPBE": 0.52, "ωB97M-V on a cluster": 1.69}, "agreement": "The slab's 3 methods with dispersion agree on the sign, and span 0.07 eV, or 4% of r²SCAN+rVV10's value. RPBE, without dispersion, has the same sign as r²SCAN+rVV10.", "zero_point_term_to_add_eV": {"r²SCAN+rVV10": -0.2}}], "rate_constants": {"about": "log₁₀ of rates in s⁻¹ over one saddle at one site, by harmonic transition-state theory. Each takes its method's energies, and r²SCAN+rVV10's quantum vibrations of the atoms that the zero-point terms cover, with those under 50 cm⁻¹ raised to that. The spread is that of the methods with dispersion. It isn't the whole error, since tunnelling, other paths, anharmonic motion and the other atoms' entropy are left out. None is given where a barrier is too low for the theory, or from a molecule that the method binds by under 3kT. They haven't been checked against measurements, and aren't rates of growth or etching.", "tables": [{"of": "From the adsorbed complex over saddle 1. The molecule can desorb instead, so this doesn't rank gases by how readily they react. Another stretch of the step rises by more than this barrier, so the whole step can be slower.", "rates": [{"celsius": 100, "log10_per_second": {"r²SCAN+rVV10": 5.3, "CCSD(T) on a cluster": 3.6, "HSE06-D3(BJ)": 5.2, "rev-vdW-DF2": 5.8, "RPBE": null, "ωB97M-V on a cluster": 4.7}, "spread_in_decades": 2.2}, {"celsius": 200, "log10_per_second": {"r²SCAN+rVV10": 6.5, "CCSD(T) on a cluster": 5.3, "HSE06-D3(BJ)": 6.5, "rev-vdW-DF2": 6.9, "RPBE": null, "ωB97M-V on a cluster": 6.1}, "spread_in_decades": 1.6}, {"celsius": 300, "log10_per_second": {"r²SCAN+rVV10": 7.3, "CCSD(T) on a cluster": 6.3, "HSE06-D3(BJ)": 7.3, "rev-vdW-DF2": 7.7, "RPBE": null, "ωB97M-V on a cluster": 7.0}, "spread_in_decades": 1.4}, {"celsius": 400, "log10_per_second": {"r²SCAN+rVV10": 7.9, "CCSD(T) on a cluster": 7.0, "HSE06-D3(BJ)": 7.8, "rev-vdW-DF2": 8.2, "RPBE": null, "ωB97M-V on a cluster": 7.6}, "spread_in_decades": 1.2}]}, {"of": "Backwards from the path's end over saddle 1. The molecule can desorb instead, so this doesn't rank gases by how readily they react.", "rates": [{"celsius": 100, "log10_per_second": {"r²SCAN+rVV10": -8.9, "CCSD(T) on a cluster": -10.8, "HSE06-D3(BJ)": -9.4, "rev-vdW-DF2": -6.8, "RPBE": -7.2, "ωB97M-V on a cluster": -10.5}, "spread_in_decades": 4.0}, {"celsius": 200, "log10_per_second": {"r²SCAN+rVV10": -4.5, "CCSD(T) on a cluster": -6.0, "HSE06-D3(BJ)": -4.9, "rev-vdW-DF2": -2.8, "RPBE": -3.1, "ωB97M-V on a cluster": -5.7}, "spread_in_decades": 3.2}, {"celsius": 300, "log10_per_second": {"r²SCAN+rVV10": -1.6, "CCSD(T) on a cluster": -2.9, "HSE06-D3(BJ)": -2.0, "rev-vdW-DF2": -0.2, "RPBE": -0.5, "ωB97M-V on a cluster": -2.6}, "spread_in_decades": 2.7}, {"celsius": 400, "log10_per_second": {"r²SCAN+rVV10": 0.4, "CCSD(T) on a cluster": -0.7, "HSE06-D3(BJ)": 0.1, "rev-vdW-DF2": 1.6, "RPBE": 1.4, "ωB97M-V on a cluster": -0.5}, "spread_in_decades": 2.3}]}]}, "notes": ["Where two minima follow each other on the path, the saddle between them wasn't located. They can differ in conformation or in bonding.", "HSE06-D3(BJ)'s exact exchange is on VASP's coarser grid (PRECFOCK = Fast). "], "states": {"about": "All of these are r²SCAN+rVV10's, unless a key names another method. An atom's number is its place in the cell, and a bonded neighbour is any atom within about 1.3 times the sum of the covalent radii, which at a saddle can be a mere contact. Energies count from the surface before the step, with any arriving gas far away. An imaginary wavenumber is from DFT's curvature along a direction that the optimiser's model gave, so its size is roughly a lower limit. Stiff vibrations are the harmonic ones above 1300 cm⁻¹, of the atoms around the reacting bonds alone. A slab's gap and edges are those of the whole thin slab at its k-points, surface states and underside included, so they aren't the material's own. Where a molecule has no bound empty level, its LUMO is a state of its box. The dipole is the whole cell's, and is positive where its positive end is on top. Bader's charges are from VASP's smooth valence density, in basins that critic2 found, and in tests lay up to 0.23 e from those of our DFT code (about 6% of Si's, and 10% of H's). ", "in_order": [{"state": "the surface before the step", "is": "a minimum", "lengths_Å": {"O105–H109": 0.96}, "stiff_vibrations_per_cm": [3772], "bonded_neighbours_Å": {"O105": "H109 0.96, Si81 1.63", "H109": "O105 0.96"}, "bader_charges_e": {"O105": -1.47, "H109": 0.68}, "gap_eV": {"r²SCAN+rVV10": 6.71, "HSE06-D3(BJ)": 7.75}, "band_edges_from_the_vacuum_eV": {"r²SCAN+rVV10": {"highest_filled": -8.31, "lowest_empty": -1.59}, "HSE06-D3(BJ)": {"highest_filled": -9.19, "lowest_empty": -1.44}}, "dipole_e_Å": -0.1}, {"state": "the first arriving gas", "is": "a molecule of SiCl₄", "lengths_Å": {"Si113–Cl115": 2.02}, "bonded_neighbours_Å": {"Si113": "Cl115 2.02, Cl117 2.02, Cl116 2.02, Cl114 2.02", "Cl115": "Si113 2.02"}, "bader_charges_e": {"Si113": 2.91, "Cl115": -0.73}, "homo_lumo_gap_eV": {"r²SCAN+rVV10": 7.12, "HSE06-D3(BJ)": 7.92}}, {"state": "the second arriving gas", "is": "a molecule of CH₅N", "bonded_neighbours_Å": {"N119": "H124 1.01, H123 1.01, C118 1.46"}, "bader_charges_e": {"N119": -1.16}, "homo_lumo_gap_eV": {"r²SCAN+rVV10": 5.5, "HSE06-D3(BJ)": 6.0}}, {"state": "the adsorbed complex", "is": "a minimum off the path, the lowest that was found with the gas whole, which may lie at another site", "energy_eV": -1.37, "lengths_Å": {"Si113–Cl115": 2.02, "N119–H110": 1.51, "N119–O106": 2.58}, "bonded_neighbours_Å": {"O106": "H110 1.06, Si82 1.61", "H110": "O106 1.06", "Si113": "Cl116 2.02, Cl117 2.02, Cl115 2.02, Cl114 2.03", "Cl115": "Si113 2.02", "N119": "H123 1.02, H124 1.02, C118 1.47"}, "bader_charges_e": {"O106": -1.52, "H110": 0.64, "Si113": 2.9, "Cl115": -0.73, "N119": -1.22, "sum over the atoms from the gas": 0.12}, "gap_eV": {"r²SCAN+rVV10": 5.63, "HSE06-D3(BJ)": 6.55}, "dipole_e_Å": 0.17}, {"state": "the path's start", "is": "a minimum", "energy_eV": -1.14, "lengths_Å": {"Si113–O105": 3.53, "O105–H109": 1.04, "Si113–Cl115": 2.01, "H109–N119": 1.55, "H109–Cl115": 3.59}}, {"state": "saddle 1", "is": "a saddle", "energy_eV": -0.9, "lengths_Å": {"Si113–O105": 2.52, "O105–H109": 1.4, "Si113–Cl115": 2.03, "H109–N119": 1.14, "H109–Cl115": 3.22}, "angles_deg": {"H109–O105–Si113": 103, "Cl115–Si113–O105": 77}, "bonded_neighbours_Å": {"O105": "Si81 1.58", "H109": "N119 1.14", "Si113": "Cl115 2.03, Cl114 2.03, Cl117 2.06, Cl116 2.07", "Cl115": "Si113 2.03", "N119": "H123 1.02, H124 1.02, H109 1.14, C118 1.48"}, "bader_charges_e": {"O105": -1.52, "H109": 0.6, "Si113": 2.87, "Cl115": -0.72, "N119": -1.28}, "gap_eV": {"r²SCAN+rVV10": 5.13, "HSE06-D3(BJ)": 6.14}, "dipole_e_Å": 0.01}, {"state": "intermediate 1", "is": "a minimum", "energy_eV": -2.05, "lengths_Å": {"Si113–O105": 1.65, "O105–H109": 2.86, "Si113–Cl115": 2.25, "H109–N119": 1.04, "H109–Cl115": 2.16}, "bonded_neighbours_Å": {"O105": "Si81 1.62, Si113 1.65", "H109": "N119 1.04", "Si113": "O105 1.65, Cl116 2.06, Cl117 2.09, Cl115 2.25, Cl114 2.30", "Cl115": "Si113 2.25", "N119": "H123 1.03, H124 1.03, H109 1.04, C118 1.48"}, "bader_charges_e": {"O105": -1.62, "H109": 0.53, "Si113": 2.94, "Cl115": -0.75, "N119": -1.26}, "gap_eV": {"r²SCAN+rVV10": 5.1, "HSE06-D3(BJ)": 5.9}, "dipole_e_Å": -0.36}, {"state": "intermediate 2", "is": "a minimum", "energy_eV": -2.0, "lengths_Å": {"Si113–O105": 1.65, "O105–H109": 2.97, "Si113–Cl115": 2.28, "H109–N119": 1.04, "H109–Cl115": 2.19}}, {"state": "saddle 2", "is": "a saddle", "energy_eV": -1.9, "lengths_Å": {"Si113–O105": 1.62, "O105–H109": 3.28, "Si113–Cl115": 2.64, "H109–N119": 1.05, "H109–Cl115": 2.05}, "angles_deg": {"H109–O105–Si113": 75, "Cl115–Si113–O105": 80}, "bonded_neighbours_Å": {"O105": "Si81 1.62, Si113 1.62", "H109": "N119 1.05", "Si113": "O105 1.62, Cl116 2.03, Cl117 2.07, Cl114 2.16, Cl115 2.64", "Cl115": "Si113 2.64", "N119": "H124 1.03, H123 1.03, H109 1.05, C118 1.48"}, "bader_charges_e": {"O105": -1.62, "H109": 0.54, "Si113": 2.95, "Cl115": -0.72, "N119": -1.28}, "gap_eV": {"r²SCAN+rVV10": 5.19, "HSE06-D3(BJ)": 5.96}, "dipole_e_Å": -0.25}, {"state": "the path's end", "is": "a minimum", "energy_eV": -2.52, "lengths_Å": {"Si113–O105": 1.62, "O105–H109": 2.64, "Si113–Cl115": 3.75, "H109–N119": 1.04, "H109–Cl115": 2.23}, "bonded_neighbours_Å": {"O105": "Si113 1.62, Si81 1.64", "H109": "N119 1.04", "Si113": "O105 1.62, Cl116 2.00, Cl117 2.03, Cl114 2.05", "Cl115": "none", "N119": "H123 1.03, H124 1.04, H109 1.04, C118 1.48"}, "bader_charges_e": {"O105": -1.62, "H109": 0.54, "Si113": 3.0, "Cl115": -0.76, "N119": -1.29}, "gap_eV": {"r²SCAN+rVV10": 4.91, "HSE06-D3(BJ)": 5.68}, "dipole_e_Å": -0.07}, {"state": "the surface after the step", "is": "a minimum", "lengths_Å": {"Si113–O105": 1.6}, "bonded_neighbours_Å": {"O105": "Si113 1.60, Si81 1.62", "Si113": "O105 1.60, Cl117 2.01, Cl116 2.03, Cl114 2.05"}, "bader_charges_e": {"O105": -1.62, "Si113": 3.01}, "gap_eV": {"r²SCAN+rVV10": 6.51, "HSE06-D3(BJ)": 7.53}, "band_edges_from_the_vacuum_eV": {"r²SCAN+rVV10": {"highest_filled": -8.06, "lowest_empty": -1.55}, "HSE06-D3(BJ)": {"highest_filled": -8.99, "lowest_empty": -1.46}}, "dipole_e_Å": -0.01}, {"state": "the leaving gas", "is": "a molecule of CH₆NCl", "lengths_Å": {"H109–N119": 1.34, "H109–Cl115": 1.5}, "bonded_neighbours_Å": {"H109": "N119 1.34, Cl115 1.50", "Cl115": "H109 1.50", "N119": "H124 1.01, H123 1.01, H109 1.34, C118 1.47"}, "bader_charges_e": {"H109": 0.46, "Cl115": -0.66, "N119": -1.17}, "homo_lumo_gap_eV": {"r²SCAN+rVV10": 5.63, "HSE06-D3(BJ)": 5.93}}]}, "structures": {"about": "Positions in Å of the reacting groups and the atoms that hold them, with the vacuum along +z. The slab is periodic in its plane, so two bonded atoms may be printed a cell apart. The minima and saddles are r²SCAN+rVV10's.", "the path's start": "Si81 5.08 12.28 12.88; O105 4.99 11.72 14.36; H109 4.33 11.00 14.73; Si113 4.45 14.14 16.87; Cl114 4.75 15.18 15.17; Cl115 5.98 12.91 17.29; Cl116 4.19 15.44 18.40; Cl117 2.71 13.08 16.67; C118 3.91 9.51 16.71; N119 3.45 9.90 15.37; H120 3.34 8.68 17.14; H121 4.96 9.21 16.65; H122 3.85 10.36 17.38; H123 2.48 10.20 15.37; H124 3.54 9.11 14.74", "saddle 1": "Si81 5.09 12.31 12.94; O105 4.82 11.89 14.44; H109 4.16 10.74 14.90; Si113 4.71 13.45 16.42; Cl114 4.97 14.90 15.03; Cl115 6.24 12.20 16.89; Cl116 4.63 14.58 18.16; Cl117 2.78 12.71 16.42; C118 3.93 9.37 16.60; N119 3.61 9.81 15.23; H120 3.40 8.45 16.84; H121 5.00 9.21 16.68; H122 3.64 10.15 17.31; H123 2.62 10.01 15.09; H124 3.90 9.08 14.58", "saddle 2": "Si81 5.14 12.29 12.81; O105 4.89 11.68 14.29; H109 3.48 9.21 15.93; Si113 4.84 12.19 15.82; Cl114 4.28 14.23 15.44; Cl115 5.46 9.65 16.23; Cl116 6.55 12.57 16.84; Cl117 3.14 11.74 16.91; C118 1.64 8.24 16.34; N119 2.60 8.90 15.44; H120 0.76 7.93 15.77; H121 2.11 7.37 16.79; H122 1.35 8.94 17.12; H123 2.20 9.73 14.98; H124 2.96 8.28 14.70", "the path's end": "Si81 5.15 12.29 12.82; O105 4.93 11.88 14.39; H109 4.19 9.74 15.75; Si113 5.25 12.76 15.71; Cl114 4.57 14.67 15.40; Cl115 6.34 9.18 15.93; Cl116 7.20 12.85 16.17; Cl117 4.17 12.01 17.26; C118 2.46 8.73 16.36; N119 3.27 9.46 15.36; H120 1.55 8.37 15.89; H121 3.05 7.89 16.72; H122 2.22 9.40 17.18; H123 2.77 10.27 14.98; H124 3.54 8.84 14.58"}, "run_times": ["search for the step's paths with the learned potential PET-MAD and D3(BJ) (124 atoms): 6,191 s on 16 vCPUs (AMD EPYC).", "first guesses at the step's saddles with the learned potential PET-MAD and D3(BJ) (124 atoms): 305 s on 16 vCPUs (Intel Xeon).", "searches for saddles and their ends with a learned potential, and not DFT, 3 runs (124 atoms): 53 to 523 s each on one shared H100.", "relaxations with a learned potential, and not DFT, 2 runs (115 to 124 atoms): 23 to 40 s each on one shared H100.", "checks of the proposed structures with the learned potential PET-MAD and D3(BJ), 2 runs (124 atoms): 74 to 431 s each on 8 vCPUs (AMD EPYC).", "search for the lowest product with the learned potential PET-MAD and D3(BJ) (124 atoms): 439 s on 16 vCPUs (AMD EPYC).", "single points of a molecule or a capped cluster in HSE06-D3(BJ), ωB97M-V, r²SCAN+rVV10, in a triple-zeta basis, in PySCF, 10 runs (5 to 18 atoms): 24 to 196 s each on 8 vCPUs (AMD EPYC, Intel Xeon).", "CCSD(T) of a molecule or a capped cluster in a triple-zeta basis, with MP2 in a quadruple-zeta one, in PySCF, 5 runs (5 to 9 atoms): 13 to 97 s each on 8 vCPUs (AMD EPYC, Intel Xeon).", "CCSD(T) of a molecule or a capped cluster in a triple-zeta basis, with MP2 in a quadruple-zeta one, in PySCF, 5 runs (18 atoms): 685 to 996 s each on 16 vCPUs (AMD EPYC, Intel Xeon)."]}